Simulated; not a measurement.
{"formula": "La3Pt2Ge4", "space_group": "C2/m", "property": "relaxed structure and formation energy", "method": {"name": "r²SCAN", "program": "dft", "known_error": "On alloys and other crystals with few anions or none in our tests, it missed measured formation enthalpies by 0.05 eV per atom and volumes by 1.5% on average. Its competing phases and elements may have used any of our builds. Put on one zero, their energies agreed within 0.13 meV per atom in nine of ten, but about one magnetic run in fifty ended in another state."}, "notes": ["DFT took every step of the relaxation. No distortion of lower symmetry was looked for, except any that an order of spins or orbitals brings, so the crystal may be unstable against one.", "The values with spin–orbit coupling rest on a further run, with no atom moved. All the others leave it out.", "The hull is built from a list of measured and predicted phases of these elements, in the same method. Most of those were relaxed by a learned potential and then loosely by DFT, which in a few left the potential's cell as it was.", "In our tests the cohesive energies of 22 transition metals missed by 0.4 eV per atom on average, and a compound carries its elements' errors in proportion.", "The states at the Fermi level are averaged over about 0.1 eV.", "A label such as La1 counts that element's sites, in the structure's order.", "The formation energy is relative to double hcp La, fcc Pt and diamond Ge."], "caution": "Some of these results are doubtful; see the notes after them.", "values": {"formation_energy_eV_per_atom": -1.027, "energy_above_hull_meV_per_atom": 85, "cohesive_energy_eV_per_atom": 5.32, "band_gap_eV": 0.0, "states_at_fermi_level_per_eV_per_atom": 0.49, "unenhanced_sommerfeld_coefficient_mJ_per_K2_per_mol_of_atoms": 1.17, "density_g_per_cm3": 8.91, "volume_Å3_per_atom": 22.72, "magnetic_order": "none", "formation_energy_with_spin_orbit_eV_per_atom": -1.021, "band_gap_with_spin_orbit_eV": 0.0, "states_at_fermi_level_with_spin_orbit_per_eV_per_atom": 0.48, "dimensions_of_bonding": 3, "is_polar": false, "nearest_neighbours_Å": {"Pt–Ge": 2.48, "La–Ge": 3.14}, "neighbours": {"La1": "8 Ge (4 at 3.26, 2 at 3.37 and 2 at 3.40 Å) and 4 Pt at 3.49 Å", "La2": "8 Ge at 3.14 to 3.39 Å, 4 Pt (1 at 3.26, 2 at 3.27 and 1 at 3.47 Å) and 1 La at 3.34 Å", "Pt": "4 Ge (3 at 2.48 and 1 at 2.71 Å) and 6 La at 3.26 to 3.49 Å", "Ge1": "3 Pt (2 at 2.48 and 1 at 2.71 Å) and 6 La at 3.23 to 3.40 Å", "Ge2": "1 Pt at 2.48 Å, 2 Ge at 2.62 Å and 6 La at 3.14 to 3.37 Å"}, "shortest_distances_of_other_pairs_Å": {"Pt–Pt": 3.86}, "lowest_mixture_of_other_formulas": [{"formula": "La2PtGe3", "space_group": "Fmmm", "share_of_atoms": 0.667, "formation_energy_eV_per_atom": -1.054, "structure_is_from": "Alexandria"}, {"formula": "LaPtGe", "space_group": "I4_1md", "share_of_atoms": 0.333, "formation_energy_eV_per_atom": -1.206, "structure_is_from": "the Materials Project"}], "energy_above_that_mixture_meV_per_atom": 78, "lower_form_from_a_second_start": {"space_group": "C2/m", "cell": {"a": 11.46, "b": 4.348, "c": 8.569, "beta": 100.76}, "sites": [["La", "2a", 0, 0, 0], ["La", "4i", 0.3352, 0, 0.338], ["Pt", "4i", 0.395, 0, 0.7231], ["Ge", "4i", 0.0553, 0, 0.3854], ["Ge", "4i", 0.2712, 0, 0.9287]]}}, "structure": {"cell": {"a": 11.365, "b": 4.389, "c": 8.765, "beta": 110.7}, "sites": [["La", "2a", 0, 0, 0], ["La", "4i", 0.3824, 0, 0.3197], ["Pt", "4i", 0.3329, 0, 0.6887], ["Ge", "4i", 0.1247, 0, 0.414], ["Ge", "4i", 0.2757, 0, 0.9366]], "relaxed_in": "r²SCAN", "before_relaxation": {"source": "a calculated one from the Alexandria database", "space_group": "C2/m", "cell": {"a": 11.211, "b": 4.452, "c": 8.764, "beta": 109.41}, "sites": [["La", "2a", 0, 0, 0], ["La", "4i", 0.3763, 0, 0.3163], ["Pt", "4i", 0.3387, 0, 0.6869], ["Ge", "4i", 0.1183, 0, 0.419], ["Ge", "4i", 0.2768, 0, 0.9362]]}}, "notes_on_the_results": {"notes": ["Started from a learned potential's guess instead, DFT relaxes the crystal into another form, with space group C2/m and 23.30 Å³ per atom, which is 85 meV per atom lower.", "Neighbours in that form: La1 has 8 Ge (2 at 3.24, 2 at 3.28 and 4 at 3.37 Å) and 4 Pt at 3.28 Å. La2 has 8 Ge at 3.22 to 3.45 Å and 4 Pt (1 at 3.23, 1 at 3.24 and 2 at 3.38 Å). Pt has 3 Ge (1 at 2.46 and 2 at 2.47 Å) and 6 La at 3.23 to 3.38 Å. Ge1 has 2 Pt at 2.47 Å, 1 Ge at 2.53 Å and 6 La at 3.24 to 3.31 Å. Ge2 has 1 Pt at 2.46 Å, 2 Ge at 2.58 Å and 6 La at 3.22 to 3.45 Å.", "The other values and the later notes are of the crystal, and not of that form.", "The crystal lies 85 meV per atom above another structure of this formula, one built by analogy with a form of Ac₃Pt₂Ge₄, in space group C2/m too but with its atoms arranged differently. That structure has a formation energy of −1.111 eV per atom and 23.3 Å³ per atom, and is listed with 9 atoms in its primitive cell. On its own mesh of k-points, that structure's gap is zero in r²SCAN.", "No lower state came from starting with parallel or opposed spins."]}, "run_times": {"relaxation_and_ground_state": ["The learned potential PET-MAD, first guess at the structure, which DFT may not use (9 atoms): 13 s on 4 vCPUs (AMD EPYC).", "r²SCAN single point, 8 runs (9 atoms): from 13 s (162 k-points, light settings) to 24 s (180 k-points, light settings) on 4 vCPUs (Intel Xeon), summing to 2.7 min.", "r²SCAN single point, 18 runs: from 5 s (9 atoms, 180 k-points, spin-polarised, light settings) to 30 s (18 atoms, 90 k-points, spin-polarised, light settings) on 16 vCPUs, summing to 4.9 min.", "r²SCAN relaxation, 2 runs (9 atoms): 9 s (240 k-points, 6 steps) and 21 s (200 k-points, 7 steps) on 16 vCPUs.", "r²SCAN relaxation (9 atoms, 72 k-points, 5 steps): 28 s on 4 vCPUs (Intel Xeon).", "r²SCAN single point with band energies (9 atoms, 240 k-points, bands at 314 k-points): 18 s on 16 vCPUs (Intel Xeon).", "r²SCAN single point with density of states (9 atoms, 135 k-points, 1,080-point k-mesh for the density of states): 20 s on 16 vCPUs (Intel Xeon).", "r²SCAN+SOC single point with density of states (9 atoms, 135 k-points, 1,080-point k-mesh for the density of states): 48 s on 16 vCPUs (Intel Xeon).", "Together these used 2.1 vCPU-hours."]}}